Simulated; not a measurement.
{"formula": "Rb2KHg2F7", "space_group": "I4/mmm", "property": "effective masses", "method": {"name": "r²SCAN without spin–orbit coupling or phonons, as the bare bands' conductivity masses, averaged over each edge's carriers at 300 K", "program": "The DFT code and BoltzTraP2 26.3.1", "known_error": "In our tests against HSE06 with spin–orbit coupling, r²SCAN's mean masses were 8% off for the electrons of 12 semiconductors and 13% off for the holes of nine, which were mostly too light."}, "notes": ["A carrier's mass is the harmonic mean over directions.", "The distance to the next band is the least at one k-point, among the states within 0.1 eV of the edge.", "Spin–orbit coupling on its heavy atoms can change the masses markedly.", "Values are capped at 50 mₑ. A heavier mass is only rough, and the interpolation's noise can make it far too light.", "Coordinates of k are in the reciprocal axes of the conventional cell.", "The remaining notes are on the crystal's structure and ground state.", "The gap of a halide in r²SCAN is typically 25 to 35% too narrow, by our tests.", "With spin–orbit coupling a gap in r²SCAN is usually too narrow, so it needn't be nearer the real one than the gap without."], "caution": "Some of these results are doubtful; see the notes after them.", "structure": {"cell": {"a": 4.555, "c": 22.527}, "sites": [["Rb", "4e", 0, 0, 0.1809], ["K", "2a", 0, 0, 0], ["Hg", "4e", 0, 0, 0.4001], ["F", "2b", 0, 0, 0.5], ["F", "4e", 0, 0, 0.3009], ["F", "8g", 0, 0.5, 0.0939]], "relaxed_in": "r²SCAN", "starting_structure": "a calculated one from the Alexandria database"}, "values": {"electron_mass_mₑ": 0.55, "electron_masses_by_direction_mₑ": {"in the ab plane": 0.49, "along c": 0.74}, "electron_density_of_states_mass_mₑ": 0.55, "effective_density_of_conduction_states_at_300_K_per_cm3": 1e+19, "conduction_bottom_at": "Γ", "distance_to_the_next_conduction_band_eV": 1.25, "hole_mass_mₑ": 1.8, "hole_masses_by_direction_mₑ": {"in the ab plane": 1.2, "along c": "over 50"}, "hole_density_of_states_mass_mₑ": 9.6, "effective_density_of_valence_states_at_300_K_per_cm3": 7.4e+20, "valence_top_at": "zone-boundary point k = (0.5, 0.5, 0)", "distance_to_the_next_valence_band_eV": 0.0}, "ground_state": {"method": "r²SCAN", "program": "dft", "energy_above_hull_meV_per_atom": 28, "magnetic_order": "none"}, "notes_on_the_results": {"notes": ["Holes, whose edge lies at the zone-boundary point k = (0.5, 0.5, 0): 1.17 mₑ in the ab plane and over 2600 along c, with a harmonic mean of 1.75. Their density-of-states mass, with all bands and valleys, is 9.55 mₑ. Two bands meet at the edge, to within 5 meV.", "HSE06 puts the valence top at zone-boundary point k = (0.5, 0.5, 0.5), so the holes' masses may differ from these."]}, "run_times": {"this_property": ["r²SCAN single point with band energies, 2 runs (12 atoms, 49 k-points): 7 s (bands at 1 k-point) and 15 s (bands at 30 k-points) on 4 vCPUs (Intel Xeon).", "r²SCAN single point with band energies, 5 runs (12 atoms, 49 k-points): from 5 s (bands at 95 k-points) to 19 s (bands at 251 k-points) on 16 vCPUs, summing to 59 s.", "BoltzTraP2, band interpolation and Boltzmann transport (12 atoms, 4 bands, 517 irreducible k-points): 11 s on 4 vCPUs (Intel Xeon).", "Together these used 18 vCPU-minutes."]}}